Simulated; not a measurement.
{"formula": "Ca2MgP2", "space_group": "Cmc2_1", "property": "electric field gradients and quadrupole couplings", "method": {"name": "r²SCAN", "program": "dft", "known_error": "In our tests on 74 crystals, 83 quadrupole couplings of various elements lay typically 10% from the measured ones, and within 25% four times in five, though small ones can be far off."}, "notes": ["The gradients are for atoms at rest. Vzz is the tensor's principal value of largest size. A coupling is the size of eQVzz/h, for the isotope's tabulated quadrupole moment Q (Stone, IAEA, INDC(NDS)-0833, 2021). A site's number counts its element's sites in the structure's order.", "The remaining notes are on the crystal's structure and ground state.", "The gap in r²SCAN is typically 20 to 30% too narrow, by our tests."], "caution": "Some of these results are doubtful; see the notes after them.", "structure": {"cell": {"a": 4.175, "b": 15.83, "c": 7.132}, "sites": [["Ca", "4a", 0, 0.0371, 0], ["Ca", "4a", 0, 0.2021, 0.3394], ["Mg", "4a", 0, 0.4029, 0.1541], ["P", "4a", 0, 0.1757, 0.7454], ["P", "4a", 0, 0.44, 0.7952]], "relaxed_in": "r²SCAN", "starting_structure": "a calculated one, made by putting other elements into a structure from the Materials Project or the Crystallography Open Database and relaxing it with the learned potential PET-OMat"}, "values": {"sites": {"Ca1": {"Vzz_1e21_V_per_m2": 1.89, "asymmetry": 0.29, "isotope": "43Ca", "quadrupole_coupling_size_MHz": 1.86, "highest_NQR_line_MHz": 0.395}, "Ca2": {"Vzz_1e21_V_per_m2": 2.35, "asymmetry": 0.3, "isotope": "43Ca", "quadrupole_coupling_size_MHz": 2.31, "highest_NQR_line_MHz": 0.491}, "Mg": {"Vzz_1e21_V_per_m2": 0.96, "asymmetry": 0.79, "Vzz_axis": "at 84° to its shortest bond (to P)", "isotope": "25Mg", "quadrupole_coupling_size_MHz": 4.6, "highest_NQR_line_MHz": 1.26}, "P1": {"Vzz_1e21_V_per_m2": -1.53, "asymmetry": 0.96}, "P2": {"Vzz_1e21_V_per_m2": 1.97, "asymmetry": 0.46}}}, "ground_state": {"method": "r²SCAN", "program": "dft", "energy_above_hull_meV_per_atom": 0, "magnetic_order": "none"}, "notes_on_the_results": {"notes": ["Where the asymmetry is near 1, Vzz's sign and axis say little."]}, "run_times": {"this_property": ["r²SCAN single point with electric field gradients (10 atoms, 162 k-points): 12 s on 4 vCPUs (AMD EPYC)."]}}